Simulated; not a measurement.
{"formula": "MgIrPdZn", "space_group": "F-43m", "property": "Bader charges", "method": {"name": "r²SCAN, with Bader's analysis of the density", "program": "our DFT code", "known_error": "In our tests on over 100 crystals, our DFT code's and VASP's mean charges of an element differed by 0.01 e in the median, and by about 0.3 e at most, in perchlorates, where our DFT code's match a calculation with all the electrons."}, "notes": ["A Bader charge is not an oxidation state: in a salt it's usually smaller, and in an alloy it also counts how the atoms share the space.", "Our own script averages the atoms' charges, and gives any maximum of the density on a bond between two like atoms of a non-metal or metalloid to those atoms.", "Electrons between the atoms, as in an electride, count as an atom's unless the density has a maximum there.", "The values leave out spin–orbit coupling."], "structure": {"cell": {"a": 6.111}, "sites": [["Mg", "4a", 0, 0, 0], ["Ir", "4c", 0.25, 0.25, 0.25], ["Pd", "4d", 0.75, 0.75, 0.75], ["Zn", "4b", 0.5, 0.5, 0.5]], "relaxed_in": "r²SCAN", "starting_structure": "a calculated one from the Alexandria database"}, "values": {"mean_charges_e": {"Mg": 1.61, "Ir": -1.34, "Pd": -0.72, "Zn": 0.45}, "mean_basin_volumes_Å3": {"Mg": 4.9, "Ir": 22.6, "Pd": 18.4, "Zn": 11.1}}, "ground_state": {"method": "r²SCAN", "program": "our DFT code", "energy_above_hull_meV_per_atom": 50, "magnetic_order": "none"}, "run_times": {"this_property": ["Our DFT code, r²SCAN single point with Bader charges (4 atoms, 15×15×15 k-mesh): 17 s on 4 vCPUs (Intel Xeon)."]}}